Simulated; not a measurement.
{"material": "amorphous SiO₂/largely crystalline HfO₂ with an oxide layer of Al, at 10.9×10¹⁴ cations/cm²", "family": "thinner and thicker dipole layers between amorphous silica and largely crystalline hafnia", "design": {"dopant": "Al", "codopant": null, "share": 50, "cations": 12}, "added_cations_1e14_per_cm2": {"Al": 10.88}, "method": "Learned potentials made this structure. NEP89 quenched the two films, and PET-MAD relaxed them, and then, with every mass set to 25 u, melted the middle of the stack at 5000 K, held it at 3200 K for 4.5 ps, cooled it to 1400 K in 9 ps and then to 100 K, and relaxed it. r²SCAN at 500 eV (PAW, Γ point, dipole correction) then relaxed it for up to 12 steps, towards 0.12 eV/Å. Atoms tagged 0 stayed where the potentials put them, and those tagged 2 moved as one body. The undoped stacks' and crystalline oxides' values were calculated beforehand in the DFT code, with the same PAW files. A threshold shift is the vacuum step of a blank, which is the same stack with a layer of HfO₂, less this stack's. The blank's layer has as many cations as this one. What HSE06 adds to the blank is taken from a blank with eight. No cell was tested for whether bonds still join the silica to the hafnia.", "check_against_measurements": "At this dose the method failed its check. With La, Al and Y, mean shifts from the blank were 0.37 V off, where predicting no shift gives 0.29, though the three came out in the measured order. From the stack with no layer, which wasn't the check's zero, they were 0.20 V off. The measured values were interpolated or scaled from other doses, and the other elements and quantities are unchecked at this one. Measured with Al alone, in other stacks: +40 mV for each 10¹⁴/cm² (Suarez-Segovia et al., IEEE Electron Device Letters), and +0.12 V for 0.56 nm of its oxide (Zheng et al., IEEE Transactions on Electron Devices, 2022).", "limits": "There is no silicon channel, gate metal or fixed charge, and the layer was put at the interface by hand. The potentials have no explicit long-range electrostatics. PET-MAD's energies favour large dipoles more than r²SCAN's do, so it probably exaggerates differences between layers. The slab's free faces can set its gap. The melt's height is fixed by an assumed volume for each oxide, which the added thickness mostly repeats.", "note": "This is one small glass. Its step scatters from glass to glass by 0.6 to 1.2 V, depending on the layer, so only the mean of many is a prediction. A state's shares are as the DFT code divides it among the atoms, and another division would give other shares.", "zero_of_the_shifts": "The blank only adds HfO₂ to HfO₂, which should shift nothing, yet its vacuum step lies 0.41 ± 0.05 V from that of the stack with no layer, for an unknown cause. So the zero of these shifts is unsure by about that much, and those from the blank were mostly more negative than the measured ones.", "threshold_shift_of_all_cells_V": {"mean": 0.295, "standard_error": 0.088, "cells": 125, "mean_from_the_stack_with_no_layer": 0.718}, "r2SCAN": {"vacuum_step_hafnia_less_silica_eV": -2.36, "slab_gap_eV": 3.599, "highest_filled_state_shares": {"Si": 0.05, "O": 0.95, "Hf": 0.0, "Al": 0.0}, "lowest_empty_state_shares": {"Si": 0.0, "O": 0.4, "Hf": 0.6, "Al": 0.0}, "threshold_shift_V": 0.64, "largest_force_left_eV_per_angstrom": 0.108, "dopants": {"Al": {"effective_coordination_number": 4.29, "oxygen_bond_angstrom": 1.802, "share_of_its_oxygens_on_Si": 0.3, "share_of_its_oxygens_on_Hf": 0.61}}, "Si_O_Si_bridges": 43, "oxygens_on_one_Si": 10, "O_O_bonds": 0}, "structure_from_the_learned_potentials": {"cell_angstrom": [10.5, 10.5, 30.0], "elements": "Si O O Si Si O O O O Si O O O Si O Si O Si O O O O Si O Si Si Si Si O O Si O O O Si Si Si Si O O O O Si O O O Si O O O O O O O O Si O O O O O O O O O Si O Si O Si O Si O O O Hf O O Hf O Hf Hf Hf O O Hf Hf O Hf O O O Hf O Hf O O O O O Hf Hf O O Hf O Hf O O O O O O Hf Hf O O Hf O O O O O Hf O Hf O O O Hf O Hf O O O Hf Hf O O Hf O O O O Al O Al O Al Al O Al Al O O O O Al Al O O O O Al Al Al O O O O Al O O O", "tags": "011110101110101011011100011100110011010010000101001111111101111000100001212211212121211222211211112122212211112111122122121122222212211212112121111111111111111111111111111111", "positions_angstrom": [[6.169, 8.598, 8.742], [10.403, 10.038, 15.58], [9.953, 3.218, 9.877], [8.881, 10.294, 11.401], [7.0, 3.181, 14.311], [3.147, 6.063, 6.982], [1.678, 4.463, 15.431], [7.966, 6.501, 6.239], [5.424, 8.094, 10.103], [6.102, 9.703, 12.843], [8.384, 2.653, 13.686], [3.481, 0.656, 8.402], [5.977, 1.999, 14.555], [1.668, 5.991, 7.673], [6.166, 8.089, 12.651], [1.436, 3.488, 6.373], [2.696, 0.28, 14.419], [3.091, 0.191, 12.861], [7.749, 8.847, 8.933], [4.729, 8.46, 16.287], [5.012, 1.322, 10.4], [2.08, 7.042, 11.724], [9.06, 3.06, 6.719], [9.16, 4.525, 7.363], [2.323, 1.757, 8.59], [0.185, 4.085, 11.028], [4.938, 4.743, 12.761], [1.441, 6.084, 10.636], [2.502, 4.258, 5.36], [5.231, 5.897, 5.582], [8.608, 7.733, 9.781], [7.438, 3.805, 15.852], [0.892, 1.212, 9.111], [1.892, 6.64, 9.152], [6.103, 7.2, 11.288], [9.864, 2.08, 13.323], [6.396, 6.218, 6.726], [1.759, 8.189, 12.825], [6.425, 4.864, 7.664], [9.197, 1.808, 7.752], [8.377, 8.513, 15.168], [5.918, 7.503, 7.582], [6.14, 3.351, 7.086], [2.119, 2.193, 7.037], [5.834, 2.175, 8.156], [3.005, 2.764, 9.663], [3.899, 4.96, 6.01], [2.174, 9.588, 12.119], [10.445, 3.09, 5.779], [4.702, 3.563, 6.338], [9.742, 0.615, 12.561], [2.87, 1.579, 12.047], [10.312, 5.716, 10.855], [1.784, 4.5, 10.914], [5.213, 5.939, 11.705], [3.852, 2.323, 10.996], [4.536, 3.521, 11.803], [8.925, 0.77, 10.113], [7.493, 2.953, 6.204], [6.363, 4.41, 13.497], [7.583, 6.835, 10.702], [9.357, 8.798, 10.84], [10.463, 3.266, 12.387], [9.209, 6.753, 8.57], [0.376, 6.528, 6.752], [5.028, 0.92, 8.821], [7.348, 10.278, 11.977], [9.854, 1.72, 9.235], [5.696, 10.062, 8.321], [9.309, 6.097, 7.122], [1.32, 4.409, 7.733], [3.214, 4.906, 15.415], [7.42, 10.069, 22.822], [9.12, 3.55, 20.899], [2.166, 2.334, 24.588], [5.67, 3.705, 23.112], [9.307, 1.008, 20.808], [2.38, 3.397, 20.999], [3.922, 6.289, 24.215], [2.206, 8.618, 20.939], [2.169, 3.704, 23.115], [5.824, 10.087, 18.594], [9.169, 8.955, 23.115], [5.588, 8.598, 21.031], [5.672, 5.144, 24.638], [9.419, 9.944, 19.448], [0.307, 7.124, 20.618], [7.418, 7.543, 22.631], [0.422, 6.29, 24.215], [0.417, 7.542, 22.63], [9.169, 7.585, 24.588], [5.994, 5.129, 18.072], [10.12, 7.172, 17.541], [5.671, 10.394, 24.638], [2.241, 9.713, 19.105], [0.506, 8.371, 19.076], [0.557, 0.492, 18.959], [9.998, 3.322, 17.02], [2.166, 7.584, 24.59], [3.681, 8.065, 18.837], [2.169, 8.954, 23.116], [7.421, 6.29, 24.214], [3.914, 7.542, 22.632], [0.295, 2.001, 14.65], [0.42, 1.041, 24.213], [0.419, 10.068, 22.824], [0.659, 1.946, 20.566], [3.925, 0.237, 19.016], [8.966, 6.206, 20.171], [0.633, 5.835, 18.837], [0.416, 2.292, 22.628], [2.122, 1.831, 16.645], [2.214, 9.443, 16.88], [9.484, 4.411, 19.061], [7.082, 7.309, 20.508], [9.169, 10.393, 24.638], [3.913, 2.292, 22.629], [7.529, 2.015, 20.43], [0.421, 4.819, 22.825], [2.17, 10.393, 24.639], [2.26, 0.779, 20.739], [5.667, 2.335, 24.584], [0.77, 3.453, 19.239], [3.763, 7.121, 20.624], [2.172, 5.142, 24.64], [3.92, 1.041, 24.213], [9.167, 2.335, 24.584], [3.92, 4.818, 22.825], [5.667, 7.585, 24.586], [9.17, 3.706, 23.112], [4.1, 3.831, 16.235], [7.42, 1.042, 24.211], [3.919, 10.068, 22.825], [9.107, 8.638, 20.949], [9.089, 8.932, 17.711], [5.669, 8.956, 23.114], [4.034, 1.793, 20.516], [7.415, 2.294, 22.628], [5.718, 3.384, 20.831], [4.86, 6.854, 17.593], [9.171, 5.144, 24.638], [5.603, 6.0, 20.55], [7.42, 4.821, 22.822], [6.844, 9.736, 16.782], [10.108, 8.439, 14.749], [6.417, 6.691, 16.08], [2.036, 4.704, 19.73], [8.714, 5.712, 17.522], [1.572, 0.281, 15.763], [8.412, 2.656, 16.894], [7.676, 0.366, 19.003], [3.02, 8.192, 15.805], [7.181, 5.306, 16.772], [3.316, 6.367, 16.277], [2.657, 8.0, 14.149], [6.402, 8.012, 18.703], [7.941, 3.033, 18.602], [8.686, 9.942, 16.288], [6.293, 0.711, 15.701], [0.196, 8.194, 13.188], [0.404, 7.307, 15.85], [5.205, 1.128, 17.047], [8.109, 1.144, 16.127], [5.115, 4.445, 19.477], [3.869, 2.338, 17.128], [6.528, 8.412, 15.588], [6.268, 9.842, 14.462], [3.609, 5.451, 19.171], [5.83, 0.857, 20.45], [4.654, 10.306, 12.582], [0.891, 3.03, 15.964], [1.994, 6.043, 20.969], [3.85, 5.102, 13.915], [4.111, 2.943, 18.839]]}, "structure_after_r2SCAN": {"cell_angstrom": [10.5, 10.5, 30.0], "elements": "Si O O Si Si O O O O Si O O O Si O Si O Si O O O O Si O Si Si Si Si O O Si O O O Si Si Si Si O O O O Si O O O Si O O O O O O O O Si O O O O O O O O O Si O Si O Si O Si O O O Hf O O Hf O Hf Hf Hf O O Hf Hf O Hf O O O Hf O Hf O O O O O Hf Hf O O Hf O Hf O O O O O O Hf Hf O O Hf O O O O O Hf O Hf O O O Hf O Hf O O O Hf Hf O O Hf O O O O Al O Al O Al Al O Al Al O O O O Al Al O O O O Al Al Al O O O O Al O O O", "tags": "011110101110101011011100011100110011010010000101001111111101111000100001212211212121211222211211112122212211112111122122121122222212211212112121111111111111111111111111111111", "positions_angstrom": [[6.169, 8.598, 8.742], [10.732, 9.763, 15.554], [9.935, 3.216, 9.882], [9.049, 10.213, 11.346], [7.236, 2.951, 14.221], [3.147, 6.063, 6.982], [1.96, 4.193, 15.44], [7.966, 6.501, 6.239], [5.482, 8.024, 10.113], [6.292, 9.569, 12.824], [8.575, 2.427, 13.521], [3.481, 0.656, 8.402], [6.241, 1.764, 14.535], [1.668, 5.991, 7.673], [6.24, 7.958, 12.641], [1.436, 3.488, 6.373], [2.928, 0.07, 14.373], [3.315, 0.054, 12.817], [7.749, 8.847, 8.933], [5.088, 8.14, 16.22], [5.066, 1.244, 10.403], [2.354, 6.832, 11.694], [9.06, 3.06, 6.719], [9.16, 4.525, 7.363], [2.323, 1.757, 8.59], [0.262, 4.034, 11.002], [5.145, 4.585, 12.724], [1.535, 6.004, 10.618], [2.502, 4.258, 5.36], [5.231, 5.897, 5.582], [8.653, 7.747, 9.741], [7.786, 3.531, 15.742], [0.892, 1.212, 9.111], [1.892, 6.64, 9.152], [6.197, 7.108, 11.256], [10.095, 1.926, 13.226], [6.396, 6.218, 6.726], [2.076, 8.009, 12.761], [6.425, 4.864, 7.664], [9.197, 1.808, 7.752], [8.679, 8.286, 15.021], [5.918, 7.503, 7.582], [6.14, 3.351, 7.086], [2.119, 2.193, 7.037], [5.834, 2.175, 8.156], [3.062, 2.704, 9.682], [3.899, 4.96, 6.01], [2.513, 9.39, 12.04], [10.445, 3.09, 5.779], [4.702, 3.563, 6.338], [9.996, 0.465, 12.466], [2.975, 1.448, 12.059], [10.416, 5.675, 10.94], [1.852, 4.41, 10.782], [5.413, 5.782, 11.679], [3.909, 2.233, 10.995], [4.638, 3.402, 11.794], [8.952, 0.745, 10.111], [7.493, 2.953, 6.204], [6.563, 4.19, 13.448], [7.694, 6.834, 10.702], [9.526, 8.755, 10.729], [10.674, 3.153, 12.337], [9.209, 6.753, 8.57], [0.376, 6.528, 6.752], [5.028, 0.92, 8.821], [7.551, 10.117, 11.985], [9.854, 1.72, 9.235], [5.696, 10.062, 8.321], [9.309, 6.097, 7.122], [1.32, 4.409, 7.733], [3.491, 4.637, 15.388], [7.815, 9.614, 22.706], [9.533, 3.104, 20.774], [2.562, 1.878, 24.471], [6.066, 3.25, 22.996], [9.682, 0.575, 20.717], [2.776, 2.976, 20.884], [4.317, 5.833, 24.099], [2.588, 8.187, 20.842], [2.565, 3.248, 22.998], [6.188, 9.735, 18.485], [9.565, 8.5, 22.999], [5.978, 8.17, 20.939], [6.068, 4.688, 24.522], [9.796, 9.545, 19.341], [0.688, 6.706, 20.493], [7.814, 7.088, 22.514], [0.817, 5.835, 24.099], [0.812, 7.087, 22.514], [9.565, 7.129, 24.472], [6.365, 4.788, 17.937], [10.505, 6.818, 17.416], [6.067, 9.938, 24.522], [2.617, 9.325, 19.037], [0.88, 7.993, 18.973], [0.92, 0.108, 18.847], [10.321, 2.992, 16.972], [2.562, 7.128, 24.474], [4.056, 7.69, 18.756], [2.564, 8.499, 23.0], [7.817, 5.834, 24.098], [4.31, 7.087, 22.515], [0.488, 1.824, 14.562], [0.816, 0.585, 24.096], [0.815, 9.612, 22.708], [1.016, 1.541, 20.44], [4.288, -0.14, 18.921], [9.347, 5.781, 20.078], [1.012, 5.45, 18.712], [0.812, 1.836, 22.512], [2.426, 1.528, 16.581], [2.57, 9.099, 16.823], [9.866, 4.022, 18.933], [7.466, 6.906, 20.381], [9.565, 9.938, 24.522], [4.309, 1.836, 22.513], [7.918, 1.61, 20.301], [0.817, 4.364, 22.709], [2.566, 9.937, 24.523], [2.621, 0.369, 20.643], [6.063, 1.879, 24.468], [1.157, 3.07, 19.138], [4.138, 6.695, 20.516], [2.568, 4.686, 24.524], [4.316, 0.585, 24.097], [9.563, 1.879, 24.468], [4.316, 4.363, 22.709], [6.063, 7.129, 24.47], [9.566, 3.25, 22.996], [4.396, 3.546, 16.163], [7.816, 0.586, 24.095], [4.315, 9.612, 22.709], [9.491, 8.215, 20.833], [9.434, 8.544, 17.595], [6.065, 8.5, 22.998], [4.399, 1.401, 20.393], [7.811, 1.839, 22.512], [6.097, 2.984, 20.708], [5.238, 6.519, 17.499], [9.567, 4.688, 24.522], [6.0, 5.592, 20.42], [7.816, 4.365, 22.706], [7.192, 9.424, 16.702], [10.409, 8.198, 14.646], [6.788, 6.402, 15.963], [2.426, 4.294, 19.618], [9.08, 5.387, 17.42], [1.903, -0.056, 15.765], [8.73, 2.357, 16.771], [8.072, -0.0, 18.882], [3.384, 7.885, 15.732], [7.554, 5.024, 16.655], [3.614, 6.091, 16.245], [2.965, 7.798, 14.091], [6.774, 7.656, 18.599], [8.268, 2.683, 18.496], [9.002, 9.639, 16.219], [6.616, 0.452, 15.634], [0.507, 8.054, 13.083], [0.676, 6.999, 15.694], [5.525, 0.812, 16.975], [8.423, 0.845, 16.024], [5.51, 4.059, 19.347], [4.189, 2.027, 17.014], [6.854, 8.132, 15.464], [6.514, 9.618, 14.433], [3.996, 5.061, 19.074], [6.211, 0.459, 20.327], [4.902, 10.287, 12.578], [1.197, 2.721, 15.883], [2.364, 5.615, 20.858], [4.088, 4.929, 13.903], [4.473, 2.582, 18.73]]}, "run_times": ["melt and quench of 2 cells with the learned potential PET-MAD, 64 runs (174 atoms): 3,056 to 6,190 s each on 4 vCPUs (AMD EPYC).", "r²SCAN relaxation, 128 runs (174 atoms): 103 to 1,002 s each on 16 vCPUs (AMD EPYC, Intel Xeon).", "HSE06 single point, 4 runs (174 atoms): 357 to 930 s each on 16 vCPUs (AMD EPYC, Intel Xeon)."]}